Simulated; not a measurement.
{"title": "Diffusion of Hf through CoSi₂, by Co vacancies", "series": ["Guests in CoSi₂, on the Co site", "Hf in silicides, on a metal's site"], "method": "Plane-wave PAW DFT in our DFT code, in a neutral periodic cell of the ideal crystal, of fixed size, at 0 K, with no zero-point energy or spin–orbit coupling. The learned potential PET-OMat-S 1.0 proposed starting structures, and gives none of the values. r²SCAN relaxed them with quicker settings: a 2×2×2 k-mesh, a smearing of 0.2 eV, coarser grids, larger cores for a host's late metals, and plane waves that fade out around 390 eV. r²SCAN's energies are single points at those structures, on a 5×5×5 mesh (interpolated from a coarser one) with that cutoff at 510 eV and a search for lower electronic and magnetic states, and are extrapolated from a smearing of 0.1 eV to none. PBEsol, RPBE and optB86b-vdW gave single points on the coarse mesh, with spin only where r²SCAN has moments and with those structures stretched to each one's own lattice, and take r²SCAN's correction for the mesh.", "search": "The potential found 20 forms and tried 124 paths between them. r²SCAN then made 21 relaxations, screened the saddles that could matter by single points, and made 16 climbing-image elastic bands, from bent starts. No saddle's vibrations were calculated. The search allows one vacancy, within 6.8 Å of the guest, and at most one host atom on a wrong site, so it leaves out clusters of vacancies. This is diffusion through the perfect lattice, while in a real film grain boundaries are often much faster.", "definitions": "The migration barrier is the highest saddle of the lowest path found on which the guest can travel without end, over the defect's lowest form. The pair has to travel as a whole, so the vacancy must also get round the guest, or leave it and come back. A binding energy is positive where the two attract. The activation energies are the highest saddle over the lone guest on its site, with and without the cost of making the vacancy, and hold at low temperature while few guests are paired. But where a vacancy costs less than the binding energy, most guests on these sites are paired in equilibrium, so the one with equilibrium vacancies counts from the pair, and equals the migration barrier. Clusters aren't allowed for. A guest that prefers another sort of site has to pay that difference too. A removed host atom goes to a reservoir at either of two limits. Each is where the host meets that pure element (hexagonal close-packed Co; diamond-cubic Si) or, if that comes first, where the other element's vacancies cost nothing. Each method has its own limits, which are named as in r²SCAN. These are outer bounds, which ignore antisites, the host's other compounds and any that the guest would form. A relaxation volume is by how much the defect would swell a free crystal, and directions are on the conventional cell's three axes.", "known_errors": "Against measurements, the main method's activation energies with equilibrium vacancies, taken at a pure element's chemical potential or midway between the two and not at these records' narrower limits, were 51% off on average (2.25 eV, and at worst 101% too high, for Mo in MoSi₂) for 10 cases in TiC, ZrC, NbC, NiAl, MoSi₂, TiSi₂, CoSi₂ and TiN, and 9 were too high. That misses our mark for the values. The other functionals erred alike. The cell's size and the search's limits explain a part. The rest, which wasn't tested, is probably that real samples are off stoichiometry, and diffuse by clusters of defects or along boundaries. So diffusion in a real film may be many decades faster. The barrier wasn't checked apart from the other terms. In tests, a final mesh 1.6 times as dense moved 9 barriers by 0.01 eV on average (0.4% of their size, and 0.03 eV at most), and 21 vacancies' formation energies by 0.03 eV on average (1.4% of their size, and 0.13 eV at most). Cells of twice the size moved 14 barriers by 0.09 eV on average (3.0% of their size, and 0.39 eV at most), and 12 vacancies' formation energies by 0.07 eV on average (2.3% of their size, and 0.29 eV at most). VASP in our DFT code's place moved 7 barriers by 0.01 eV on average (0.3% of their size, and 0.02 eV at most), and 4 vacancies' formation energies by 0.01 eV on average (0.3% of their size, and 0.02 eV at most). The search can miss a lower path or form. Of 53 routes that a test searched again, twice as hard and with other potentials, 4 ended with a saddle or a resting form over 0.1 eV lower, and 2 with one that much higher, by up to 23% of the barrier. Binding energies are less sure in proportion. The denser mesh moved 7 of them by 0.03 eV on average (9% of their size, and 0.06 eV at most), and the larger cells moved 10 by 0.04 eV (10%, and 0.14 eV at most).", "doubts": ["Some of these results are doubtful; see the notes after them."], "host": {"name": "CoSi₂", "structure": "fluorite", "space_group": "Fm-3m (225)", "r²SCAN lattice constants, Å": [5.316, 5.316, 5.316], "r²SCAN bulk modulus, GPa": 197, "supercell": "192 sites, at least 15.04 Å from their images", "formation energy, eV per atom": {"r²SCAN": -0.41, "PBEsol": -0.58, "RPBE": -0.41, "optB86b-vdW": -0.45}, "r²SCAN mean Bader charges, e": {"Co": -1.16, "Si": 0.58}, "r²SCAN chemical potentials, in eV from the pure elements'": {"Co-rich": {"Co": 0.0, "Si": -0.62}, "Si-rich": {"Co": -1.23, "Si": 0.0}}}, "values": {"migration barrier, eV": {"r²SCAN": 2.99, "PBEsol": 2.89, "RPBE": 2.75, "optB86b-vdW": 2.77}, "vacancy's formation energy, eV": {"against pure Co": {"r²SCAN": 2.06, "PBEsol": 2.29, "RPBE": 2.05, "optB86b-vdW": 2.11}, "Co-rich": {"r²SCAN": 2.06, "PBEsol": 2.29, "RPBE": 2.05, "optB86b-vdW": 2.11}, "Si-rich": {"r²SCAN": 0.83, "PBEsol": 0.55, "RPBE": 0.81, "optB86b-vdW": 0.77}}, "activation energy with equilibrium vacancies, eV": {"Co-rich": {"PBEsol": 3.97, "RPBE": 3.58, "optB86b-vdW": 3.69}, "Si-rich": {"r²SCAN": 2.99, "PBEsol": 2.89, "RPBE": 2.75, "optB86b-vdW": 2.77}}, "the path's highest hop that moves the guest": {"in which": "an atom of Si moves 2.37 Å, an atom of Si moves 2.37 Å and the guest moves 1.01 Å", "its top over the lowest pair, eV": {"r²SCAN": 2.19, "PBEsol": 2.03, "RPBE": 1.91, "optB86b-vdW": 1.93}}, "directions": "That barrier is for travel in all three dimensions."}, "rates": {"about": "Each is log₁₀ of a rate in s⁻¹, as ν exp(−E/kT) with that functional's energy. ν is 6 THz, the frequency in a sine-shaped well of the limiting hop's r²SCAN height, length and mass. That leaves out the entropy and the number of equivalent hops, which can add two or more decades, and an error of 0.1 eV is 0.75 decades at 400 °C.", "one pair's passages over the highest saddle": {"100 °C": {"r²SCAN": -27.6, "PBEsol": -26.2, "RPBE": -24.4, "optB86b-vdW": -24.6}, "400 °C": {"r²SCAN": -9.6, "PBEsol": -8.8, "RPBE": -7.8, "optB86b-vdW": -8.0}, "800 °C": {"r²SCAN": -1.3, "PBEsol": -0.8, "RPBE": -0.2, "optB86b-vdW": -0.2}}}, "the lowest form, in r²SCAN": {"form": "The guest is on a site of Si, 0.56 Å from its centre. Empty or shared site: Co (1.7 Å from the guest). An atom of Si (2.6 Å from the guest) stands on a site of Co.", "guest's nearest atoms' distances, Å": {"Co": [2.52, 2.53], "Si": [2.6, 2.6, 2.63, 2.64, 2.91, 3.06, 3.07, 3.16, 3.27, 3.28]}, "guest's Bader charge, e": 1.55, "guest's Bader volume, Å³": 13.6, "guest's moment, μB": 0.0, "relaxation volume, Å³": 11.4, "atoms around the guest (x y z from it, Å)": "Co -1.57 1.67 -1.06; Co -1.57 -1.06 1.67; Si -0.33 0.45 -2.54; Si -0.33 -2.54 0.45; Si 1.11 1.69 1.69; Si 2.60 0.33 0.33; Si -2.87 0.34 0.35; Si -0.31 3.04 0.25; Si -0.31 0.25 3.04; Si -0.29 -2.23 -2.23; Si 2.32 0.41 -2.27; Si 2.33 -2.27 0.41"}, "the highest saddle, in r²SCAN": {"on a hop in which": "an atom of Co moves 2.38 Å", "that atom's nearest atoms' distances, Å": {"Si": [2.13, 2.2, 2.21, 2.25], "Hf": [2.69]}, "guest's nearest atoms' distances, Å": {"Si": [2.48, 2.51, 2.55, 2.56, 2.61, 2.62, 2.69, 2.71], "Co": [2.59, 2.69, 2.74, 2.8, 2.82]}, "guest's Bader charge, e": 1.39, "guest's Bader volume, Å³": 11.8, "guest's moment, μB": -0.01, "relaxation volume, Å³": 20.4}, "path": {"about": "Energies here are r²SCAN's with the quicker settings, over form A, which is the lowest with the final ones. These hops can be repeated without end, and each round advances the guest by 1.88 Å along [1 1 0] on average.", "forms": {"A": {"energy, eV": 0.0, "form": "The guest is on a site of Si, 0.56 Å from its centre. Empty or shared site: Co (1.7 Å from the guest). An atom of Si (2.6 Å from the guest) stands on a site of Co."}, "B": {"energy, eV": 0.67, "form": "The guest lies off the sites, 1.01 Å from the nearest. Empty or shared sites: Co (1.0 Å from the guest), Si (1.8 Å from the guest), Co (3.7 Å from the guest). An atom of Si (2.5 Å from the guest) lies off the sites, 2.35 Å from an atom of Si."}, "C": {"energy, eV": 0.84, "form": "The guest is on a site of Co, 0.62 Å from its centre. Empty or shared sites: Si (1.8 Å from the guest), Si (1.8 Å from the guest), Co (3.2 Å from the guest). An atom of Si (2.5 Å from the guest) lies off the sites, 2.3 Å from an atom of Co. An atom of Si (2.5 Å from the guest) lies off the sites, 2.31 Å from an atom of Co."}, "D": {"energy, eV": 0.54, "form": "The guest lies off the sites, 2.17 Å from the nearest. Empty sites: Co (2.5 Å from the guest), Co (4.5 Å from the guest)."}, "E": {"energy, eV": 2.09, "form": "The guest lies off the sites, 1.95 Å from the nearest. Empty or shared sites: Si (2.0 Å from the guest), Co (2.4 Å from the guest), Co (2.4 Å from the guest), Co (4.3 Å from the guest). An atom of Si (2.8 Å from the guest) lies off the sites, 2.29 Å from an atom of Co. An atom of Co (3.1 Å from the guest) lies off the sites, 2.27 Å from an atom of Si."}}, "hops": [{"from": "A", "to": "B", "in which": "an atom of Si moves 1.58 Å and the guest moves 1.22 Å", "top, eV": 0.83}, {"from": "B", "to": "C", "in which": "the guest moves 1.1 Å and an atom of Si moves 0.95 Å", "top, eV": 1.07}, {"from": "C", "to": "B", "in which": "the guest moves 1.1 Å and an atom of Si moves 0.95 Å", "top, eV": 1.07}, {"from": "B", "to": "D", "in which": "the guest moves 1.54 Å", "top, eV": 1.03}, {"from": "D", "to": "E", "in which": "an atom of Co moves 2.38 Å", "top, eV": 2.99}, {"from": "E", "to": "D", "in which": "an atom of Co moves 2.38 Å", "top, eV": 2.99}, {"from": "D", "to": "B", "in which": "the guest moves 1.54 Å", "top, eV": 1.03}, {"from": "B", "to": "A", "in which": "an atom of Si moves 1.58 Å and the guest moves 1.22 Å", "top, eV": 0.83}, {"from": "A", "to": "A", "in which": "an atom of Si moves 2.37 Å, an atom of Si moves 2.37 Å and the guest moves 1.01 Å", "top, eV": 2.22}]}, "notes_on_the_results": {"doubts": ["The final run for the highest saddle fell 0.04 eV into another electronic or magnetic state, and the atoms weren't relaxed again.", "A host atom's hop limits the path, and atoms can take wrong sites well under its top. Cycles with two host atoms on wrong sites weren't tried, so the barrier is an upper bound.", "The host's atoms are arranged otherwise in the lowest pair than round the lone vacancy. The other methods take r²SCAN's choice for each, which may itself make their binding energies differ."]}, "run_times": ["r²SCAN relaxation of the perfect supercell, in our DFT code (192 atoms): 121 s on 16 vCPUs (AMD EPYC).", "r²SCAN single points at the full cutoff, on the fine mesh with a search for lower electronic states, and on the coarse mesh, in our DFT code, 7 runs (191 to 192 atoms): 898 to 2,641 s each on 32 vCPUs (AMD EPYC, AMD EPYC 9755).", "single points in PBEsol, RPBE, optB86b-vdW, in our DFT code, 3 runs (191 to 192 atoms): 211 to 333 s each on 8 vCPUs (AMD EPYC).", "relaxations of a reference crystal or molecule in each functional, in our DFT code, 8 runs (2 to 8 atoms): 6 to 29 s each on 8 vCPUs (AMD EPYC).", "a search for forms and paths with the learned potential PET-OMat-S 1.0, which only proposes structures (191 atoms): 1,985 s on 8 vCPUs (AMD EPYC).", "a stretch of the search for the lowest path, which is many r²SCAN relaxations and elastic bands, in our DFT code, 6 runs (191 atoms): 829 to 3,522 s each on 16 vCPUs (AMD EPYC, Intel Xeon).", "single points in PBEsol, RPBE, optB86b-vdW, in our DFT code (191 atoms): 4,012 s on 16 vCPUs (Intel Xeon).", "a search for single sites' forms with the learned potential PET-OMat-S 1.0, which only proposes structures, 2 runs (191 to 192 atoms): 146 to 901 s each on 4 vCPUs (AMD EPYC).", "r²SCAN relaxations of one site, in our DFT code, 2 runs (191 to 192 atoms): 93 to 242 s each on 8 vCPUs (AMD EPYC, Intel Xeon)."]}